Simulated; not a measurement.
{"title": "H• breaking the Ge–Ge back bond of (*Ge)(*GeF)GeF₂, on Ge(110), with one F on each top Ge atom (after 1 F₂)", "sort": "a radical's attack on a back bond", "process": "chemical etching, by neutral molecules or atoms in a vacuum, with no ions, light or solvent", "equation": "(*Ge)(*GeF)GeF₂ + H(g) → (*GeF)GeHF₂ + *Ge•", "notation": "A star marks an atom that is bound to the rest of the solid, a dot a dangling bond, and (g) one molecule or atom in the gas.", "surface": "Ge(110), with one F on each top Ge atom. It was made from the H-ended face, with F in place of each H. The surface had already been through (*Ge)(*GeF)₂GeF + F₂(g) → (*Ge)(*GeF)GeF₂ + *GeF₂. Each earlier step gave the lowest such product that a search found, whatever its barrier.", "molecules": ["H, hydrogen atom"], "series": [{"series": "A radical breaks one of a surface atom's bonds (the surface: Ge(110), with one F on each top Ge atom; the site: 1; the bond: to *Ge (a back bond); the atom's end groups: F₂; the atom's bonds to the solid: 2; the atom that the radical attacks: the reacting one; the earlier steps: 1 × F₂)", "what_changes": "the etchant", "here": "H"}, {"series": "A radical breaks one of a surface atom's bonds (the etchant: H; the surface: Ge(110), with one F on each top Ge atom; the site: 1; the atom's end groups: F₂; the atom's bonds to the solid: 2; the atom that the radical attacks: the reacting one; the earlier steps: 1 × F₂; the kind of bond: one to the solid)", "what_changes": "the bond", "here": "to *Ge (a back bond)"}, {"series": "A radical breaks one of a surface atom's bonds (the etchant: H; the atom's end groups: F₂; the atom's bonds to the solid: 2; the atom that the radical attacks: the reacting one; the earlier steps: 1 × F₂; the kind of bond: one to the solid)", "what_changes": "the surface and its site, and where an atom has unlike bonds the one that breaks", "here": "Ge(110), with one F on each top Ge atom; site 1; (*Ge)(*GeF)GeF₂; bond to *Ge (a back bond)"}, {"series": "A radical breaks one of a surface atom's bonds (the etchant: H; the surface: Ge(110), with one F on each top Ge atom; the site: 1; the atom's end groups at first: F; the atom that the radical attacks: the reacting one; the kind of bond: one to the solid; the earlier steps' gas: F₂)", "what_changes": "the number of earlier steps on that atom, and where an atom has unlike bonds the one that breaks", "here": "1, (*Ge)(*GeF)GeF₂, bond to *Ge (a back bond)"}], "method": {"slab": "The slab was cut from the bulk crystal, with 5 atomic layers and an H-capped back. The lowest layer and its H are held. For this record DFT relaxed all but the 24 held atoms of the slab's 86 (Ge₆₀H₁₂F₁₄), in a periodic cell of 12.00 by 11.31 Å at 90° (1.36 nm²) that is 25 Å high.", "dft": "Plane-wave PAW DFT, with a cutoff of 570 eV (around which the plane waves fade out), a 2×2 mesh of k-points shifted from Γ by 0.5 and 0.5 of a step, Gaussian smearing of 0.01 eV and a dipole correction. Each gas is one molecule in a box, at the same cutoff. Structures were converged on r²SCAN+rVV10's own forces, to 0.03 eV/Å unless a doubt says otherwise, by our optimiser, in which a learned potential only chooses the next point. Each energy is then a single point with a search for lower electronic states, magnetic ones included. The values in HSE06-D3(BJ), rev-vdW-DF2 and RPBE are such single points on r²SCAN+rVV10's structures, and not those methods' own minima or saddles. RPBE has no dispersion term, so can put a state that dispersion binds, as it does a large adsorbed molecule, far too high.", "search": "Paths were searched with the potential PET-MAD (PET-MAD-S 1.6, learned from r²SCAN without spin), with D3(BJ) added. From 1 choice of reacting atoms it relaxed 80 poses with the bonds half made, tried to climb from 2 of them to saddles, and drove the bonds from 26 other starts, and found 5 paths, repeats included. 3 of the lowest paths were then tried in DFT. A path, or another reaction altogether, may exist. Beside those counts, a second search from 21 new starts, with another learned potential, offered DFT two further paths. Paths that begin after some other reaction were refused. That was so for 6 of the first search's tries, so another reaction may come first. Products with no other broken bond were also sought from every side of the bond. In a further try DFT led the etchant to the bond along 5 open lines, which PET-MAD had helped to choose. On a line, one of the etchant's atoms was held near points 0.2 Å apart while the rest relaxed roughly, and was then let go. Saddles were sought freely from the humps of any line that ended as asked. Of 5 starts, none gave the step's new bonds with no other change, and 5 took the etchant to another atom or bond. DFT then repeated 2 refused starts, from this try or the earlier searches, with the same step at any atom that is equivalent by symmetry now counting. That gave no whole path that could be used.", "zero_point_terms": "They are harmonic, from the vibrations of 9 atoms at and around the reacting bonds, with all the others held.", "warnings": "The optimiser's points go through the program's interface for dynamics, which can warn of a trajectory's energy whenever the search jumps to an unrelated structure. A real change of electronic state at a given structure shows against its single point, and is then listed as a doubt."}, "known_errors": ["For five abstractions of H from silanes and germane by H or Br atoms in the gas, whose measured activation energies are 0.03 to 0.22 eV, r²SCAN+rVV10 and HSE06-D3(BJ) gave no barrier, and CCSD(T) on r²SCAN+rVV10's paths was 67% too low, so all missed our mark. The highest step of one atom's removal didn't predict the measured activation energies of eight whole etches of Si and SiO₂, and missed our mark. Three of those, all by halogens or their atoms, had a stage for which no path to a stable product was found, and the other five were off by 0.8 eV on average (about 80%).", "In a random 44 steps with a whole barrier, a harder search from another seed moved that by a mean 0.04 eV (3%), and lowered no highest saddle by over 0.05 eV, but in two it found only a barrier 0.3 or 0.5 eV (5 or 48%) higher. Of eight with a partial or stray path, it lowered one by 1.05 eV (75% of those barriers' mean). Of 11 with no barrier, it gave a saddle in one. ", "Energies are electronic ones, extrapolated to no smearing, with no zero-point, thermal or entropy terms and no spin–orbit coupling. They hold for this slab and coverage, and the slab's size wasn't varied for this case.", "A surface that earlier steps prepared may not be in its lowest form. ", "So the lack of a path doesn't show that this step is hard.", "An earlier step can leave the site far uphill, by up to 4 eV on diamond and SiC and about 1 eV on H-ended (110) faces of Si and Ge. The next step can relieve that strain, which may then be half or more of its reaction energy."], "doubts": ["Semilocal DFT spreads an unpaired electron too widely, which usually lowers a radical's barriers, and can remove them.", "Some of these results are doubtful; see the notes after them."], "reacting_bonds": {"mechanism_searched": "The radical binds to the reacting Ge atom, and the bond parts. An attack on the bond's other atom is another step.", "where_the_product's_search_began": "directly", "bonds_to_form": ["Ge49–H87"], "bonds_to_break": ["Ge49–Ge45"]}, "outcome": "No path for this step was found, so the barrier is unknown. The search ended thus: “The etchant had already reacted where the path began.” The product is the lowest that a separate search with the potential found, relaxed by DFT.", "values": [{"quantity": "barrier", "definition": "No path was found.", "eV": null}, {"quantity": "reaction energy", "definition": "The energy of the surface after the step less that of the reactants apart. It's negative where the step releases energy.", "eV": {"r²SCAN+rVV10": -1.95, "HSE06-D3(BJ)": -1.98, "rev-vdW-DF2": -2.26, "RPBE": -2.45}, "agreement": "The slab's 3 methods with dispersion agree on the sign, and span 0.31 eV, or 16% of r²SCAN+rVV10's value. RPBE, without dispersion, has the same sign as r²SCAN+rVV10.", "zero_point_term_to_add_eV": {"r²SCAN+rVV10": 0.2}}], "states": {"about": "All of these are r²SCAN+rVV10's, unless a key names another method. An atom's number is its place in the cell, and a bonded neighbour is any atom within about 1.3 times the sum of the covalent radii, which at a saddle can be a mere contact. Energies count from the surface before the step, with any arriving gas far away. Stiff vibrations are the harmonic ones above 1300 cm⁻¹, of the atoms around the reacting bonds alone. Bader's charges are left out where their basins were doubtful, and on a slab with covalent bonds between like atoms, where their signs can mislead. Löwdin's are on another scale, and are too positive by the electrons that their orbitals miss, as their mean shows. Atoms' moments are Hirshfeld's. A slab's gap and edges are those of the whole thin slab at its k-points, surface states and underside included, so they aren't the material's own. Those points omit Γ, so they can overstate even the slab's gap, and serve only to compare states. The dipole is the whole cell's, and is positive where its positive end is on top.", "in_order": [{"state": "the surface before the step", "is": "a minimum", "lengths_Å": {"Ge49–Ge45": 2.43}, "bonded_neighbours_Å": {"Ge45": "Ge49 2.43, Ge28 2.43, Ge37 2.44, Ge39 2.46", "Ge49": "F73 1.74, F85 1.75, Ge45 2.43, Ge57 2.46"}, "loewdin_charges_e": {"Ge45": -0.05, "Ge49": 1.02, "mean of all atoms": 0.03}, "gap_eV": {"r²SCAN+rVV10": 2.02, "HSE06-D3(BJ)": 2.41}, "band_edges_from_the_vacuum_eV": {"r²SCAN+rVV10": {"highest_filled": -7.6, "lowest_empty": -5.59}, "HSE06-D3(BJ)": {"highest_filled": -7.91, "lowest_empty": -5.49}}, "dipole_e_Å": -1.99}, {"state": "the arriving gas", "is": "an atom of H", "bonded_neighbours_Å": {"H87": "none"}, "loewdin_charges_e": {"H87": 0.0, "mean of all atoms": 0.0}, "moments_muB": {"molecule": 1.0, "H87": 1.0}}, {"state": "the surface after the step", "is": "a minimum", "energy_eV": -1.95, "lengths_Å": {"Ge49–H87": 1.51, "Ge49–Ge45": 5.26}, "stiff_vibrations_per_cm": [2198], "bonded_neighbours_Å": {"Ge45": "Ge39 2.43, Ge37 2.44, Ge28 2.44", "Ge49": "H87 1.51, F85 1.72, F73 1.73, Ge57 2.46", "H87": "Ge49 1.51"}, "loewdin_charges_e": {"Ge45": 0.1, "Ge49": 1.26, "H87": 0.0, "mean of all atoms": 0.03}, "moments_muB": {"cell": 1.0, "Ge45": 0.49}, "gap_eV": {"r²SCAN+rVV10": 0.91, "HSE06-D3(BJ)": 1.25}, "band_edges_from_the_vacuum_eV": {"r²SCAN+rVV10": {"highest_filled": -6.86, "lowest_empty": -5.95}, "HSE06-D3(BJ)": {"highest_filled": -7.11, "lowest_empty": -5.86}}, "dipole_e_Å": -1.7}]}, "structures": {"about": "Positions in Å of the reacting groups and the atoms that hold them, with the vacuum along +z. The minima and saddles are r²SCAN+rVV10's. The slab is periodic in its plane, so two bonded atoms may be printed a cell apart.", "the surface before the step": "Ge28 6.00 1.41 11.20; Ge37 3.99 -1.44 13.23; Ge39 8.03 -1.47 13.28; Ge45 6.01 -0.08 13.12; Ge49 6.32 1.02 15.27; Ge57 7.96 2.85 15.27; F73 7.19 -0.23 16.11; F85 4.79 0.86 16.09", "the surface after the step": "Ge28 6.00 1.40 11.25; Ge37 4.06 -1.45 13.24; Ge39 8.05 -1.43 13.17; Ge45 6.05 -0.05 13.22; Ge49 6.90 2.81 17.55; Ge57 8.15 3.08 15.46; F73 8.22 2.13 18.43; F85 5.79 1.50 17.41; H87 6.31 3.96 18.34"}, "notes_on_the_results": {"doubts": ["One of the potential's lowest adsorbed complexes reacted as DFT relaxed it, by this step or another, so there may be a way with no barrier."]}, "run_times": ["r²SCAN+rVV10 relaxation, with the learned potential PET-MAD choosing the steps, 8 runs (84 to 87 atoms): 72 to 2,445 s each on 16 vCPUs (AMD EPYC, Intel Xeon).", "r²SCAN+rVV10 single point, with a search for lower electronic states, 10 runs (84 to 87 atoms): 170 to 929 s each on 16 vCPUs (AMD EPYC, AMD EPYC 9755, Intel Xeon, Intel Xeon 6975P-C, Intel Xeon Platinum 8259CL).", "search for the lowest product with the learned potential PET-MAD and D3(BJ), 2 runs (86 to 87 atoms): 184 to 252 s each on 16 vCPUs (AMD EPYC).", "r²SCAN+rVV10 relaxation of a molecule in the DFT code, with the learned potential PET-MAD choosing the steps, 2 runs (1 to 2 atoms): 16 to 28 s each on 8 vCPUs (AMD EPYC).", "r²SCAN+rVV10 single point of a molecule in the DFT code, with a search for lower electronic states, 2 runs (1 to 2 atoms): 18 to 33 s each on 8 vCPUs (AMD EPYC).", "relaxations with the learned potential PET-MAD and D3(BJ) (86 atoms): 174 s on 8 vCPUs (AMD EPYC).", "search for the step's paths with the learned potential PET-MAD and D3(BJ), 2 runs (87 atoms): 957 to 3,818 s each on 16 vCPUs (AMD EPYC, Intel Xeon).", "starts for a second search with the learned potential PET-MAD and D3(BJ), 2 runs (87 atoms): 83 to 101 s each on 8 vCPUs (Intel Xeon).", "searches for saddles and their ends with a learned potential, and not DFT, 2 runs (87 atoms): 35 to 128 s each on one shared H100.", "single points on a second search's paths with the learned potential PET-MAD and D3(BJ) (87 atoms): 85 s on 4 vCPUs (Intel Xeon).", "r²SCAN+rVV10 search for saddles and their ends in the DFT code, with the learned potential PET-MAD choosing the steps, 2 runs (87 atoms): 1,574 to 12,683 s each on 16 vCPUs (AMD EPYC, Intel Xeon).", "rev-vdW-DF2 single point of a molecule in the DFT code, with a search for lower electronic states (1 atoms): 14 s on 8 vCPUs (AMD EPYC).", "RPBE single point of a molecule in the DFT code, with a search for lower electronic states (1 atoms): 9 s on 8 vCPUs (AMD EPYC).", "HSE06-D3(BJ) single point of a molecule in the DFT code, with a search for lower electronic states (1 atoms): 10 s on 8 vCPUs (AMD EPYC).", "rev-vdW-DF2 single point, with a search for lower electronic states, 3 runs (86 to 87 atoms): 131 to 218 s each on 16 vCPUs (AMD EPYC, Intel Xeon).", "RPBE single point, with a search for lower electronic states, 3 runs (86 to 87 atoms): 203 to 226 s each on 16 vCPUs (Intel Xeon, Intel Xeon 6975P-C).", "HSE06-D3(BJ) single point, with a search for lower electronic states, 3 runs (86 to 87 atoms): 27 to 31 s each on one H100.", "r²SCAN+rVV10 force constants by finite differences in the DFT code, 4 runs (86 to 87 atoms): 673 to 3,144 s each on 16 vCPUs (AMD EPYC, Intel Xeon).", "r²SCAN+rVV10 force constants by finite differences in the DFT code (1 atoms): 32 s on 8 vCPUs (AMD EPYC).", "single points of a molecule or a capped cluster in HSE06-D3(BJ), ωB97M-V, r²SCAN+rVV10, in a triple-zeta basis, in the DFT code, 3 runs (1 to 18 atoms): 4 to 63 s each on 8 vCPUs (AMD EPYC, AMD EPYC 9755, Intel Xeon).", "CCSD(T) of a molecule or a capped cluster in a triple-zeta basis, with MP2 in a quadruple-zeta one, in the DFT code, 2 runs (17 to 18 atoms): 62 to 336 s each on 32 vCPUs (AMD EPYC, Intel Xeon).", "CCSD(T) of a molecule or a capped cluster in a triple-zeta basis, with MP2 in a quadruple-zeta one, in the DFT code (1 atoms): 3 s on 8 vCPUs (AMD EPYC).", "search for open lines to the bond with the learned potential PET-MAD and D3(BJ) (87 atoms): 422 s on 16 vCPUs (AMD EPYC).", "r²SCAN+rVV10 search for a direct attack in the DFT code, with the learned potential PET-MAD choosing the steps, 7 runs (87 atoms): 940 to 3,210 s each on 16 vCPUs (AMD EPYC, AMD EPYC 9755, Intel Xeon).", "search for an intact product with the learned potential PET-MAD and D3(BJ) (87 atoms): 316 s on 16 vCPUs (Intel Xeon)."]}